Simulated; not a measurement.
{"formula": "Y3RuPt2InSn2", "space_group": "Amm2", "property": "optical response and colour of a metal", "method": {"name": "r²SCAN", "program": "dft", "known_error": "In our tests on 21 metals, its reflectance near 633 nm missed the measured one by 4 percentage points in the median, but by 19 to 28 in copper, TiN and AuAl₂, and in an earlier test by 38 in VN."}, "notes": ["The spectrum is that of independent particles, without local fields or spin–orbit coupling. The free electrons' damping isn't calculated, but taken as 0.1 eV. The transitions between bands are smeared by 0.1 eV, and their lifetimes, which would smooth peaks and dips, are left out.", "A reflectance is a flat surface's at normal incidence, and the colour is that of its mirror reflection in daylight. They and ε are means over polarisations. The film is free-standing and has that mean ε, and the sunlight is AM1.5G. The sphere is far smaller than the wavelength, and a value for a range is a mean over photon energy.", "The lowest plasmon is taken as the first energy at which ε₁ rises through zero with an ε₂ under 2, or under 5 if that zero is sharp. The strongest peak of energy loss can lie far higher. Over 8 eV ε₁ often grazes zero, so the plasmon can be many eV wide, and another zero could have counted. Its energy hasn't been tested against measurement."], "values": {"unscreened_plasma_energy_of_free_electrons_eV": 3.3, "least_unscreened_plasma_energy_over_polarisations_eV": 2.78, "polarisation_of_plasmon_and_onset": "along a", "lowest_plasmon_eV": 14.73, "interband_onset_eV": null, "reflectance_percent": {"450 nm": 49, "550 nm": 49, "633 nm": 45, "650 nm": 44}, "permittivity_at_633_nm": {"ε1": 14, "ε2": 16}, "interband_ε2": {"0.5 eV": 45, "0.75 eV": 26, "1 eV": 15, "1.25 eV": 12, "1.5 eV": 10, "2 eV": 17, "3 eV": 16, "5 eV": 8.4}, "colour_CIELAB": {"L*": 75, "a*": -2, "b*": 0, "C*": 2}, "sunlight_absorbed_by_an_opaque_piece_percent": 51, "daylight_through_a_10_nm_film_percent": 22, "width_of_hyperbolic_range_eV": 0.0, "absorption_of_a_small_sphere_in_water_um2_per_um3": {"400 to 700 nm": 11, "700 to 1350 nm": 7.2}, "mean_interband_ε2_from_800_to_2500_nm": 20}, "structure": {"cell": {"a": 3.802, "b": 13.245, "c": 7.655}, "sites": [["Y", "2a", 0, 0, 0], ["Y", "4d", 0, 0.2013, 0.3926], ["Ru", "2a", 0, 0, 0.6045], ["Pt", "4e", 0.5, 0.1672, 0.0942], ["In", "2b", 0.5, 0, 0.3352], ["Sn", "4e", 0.5, 0.1293, 0.7241]], "relaxed_in": "r²SCAN", "starting_structure": "a calculated one from the Open Quantum Materials Database"}, "ground_state": {"method": "r²SCAN", "program": "dft", "energy_above_hull_meV_per_atom": 0, "magnetic_order": "none"}, "notes_on_the_results": {"notes": ["The free electrons' plasma energy is 3.30 eV (3.9 along a, 2.8 along b and 3.1 along c). The plasmon is given for light polarised along a, where the crystal conducts best. That polarisation's ε₁ first rises through zero at 1.07 eV, but with an ε₂ of 17 that is too damped to count as a plasmon. The lowest zero that is sharp, or has little loss, is the plasmon at 14.73 eV.", "Up to 8 eV, the mean ε₂ of the transitions between bands has a local peak of 20 at 2.2 eV. For light polarised along a, the ε₂ of the transitions between bands is already over 1 at 0.3 eV, the lowest energy that is looked at, so no onset is given. A clear window, in which it stays under 1 just above the plasmon, is looked for only where the plasmon lies under 5 eV.", "At 633 nm, depending on the polarisation, it reflects 43% along a, 46% along b and 47% along c, a contrast of 4 points.", "Between 0.5 and 5 eV, a small sphere of it in water absorbs with its most prominent peak at 1.28 eV, where its cross-section for each volume is 8.8 μm² per μm³ and ε is 2.2 + 12i for the polarisation that absorbs most. By 5 eV that cross-section has risen further, to 63. The sphere's plasmon needs ε₁ near −3.5 and a small ε₂.", "From 3.68 eV to 3.79 eV, ε₁ is negative for one polarisation and positive for another, and that is the widest of several such stretches. But to count as hyperbolic it has to be larger in size than ε₂ in both, and no such range is 0.05 eV wide. Within that stretch it comes nearest at 3.73 eV, where ε is −1.7 + 17i along a, −0.36 + 17i along b and 1.6 + 18i along c."]}, "run_times": {"this_property": ["r²SCAN single point with independent-particle optics (9 atoms, 360 k-points, 85 empty bands, k·p interpolation between the k-points): 27 min on 16 vCPUs (AMD EPYC)."]}}